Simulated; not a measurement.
{"formula": "La6AuSi2", "space_group": "Immm", "property": "relaxed structure and formation energy", "method": {"name": "r²SCAN", "program": "dft", "known_error": "On alloys and other crystals with few anions or none in our tests, it missed measured formation enthalpies by 0.05 eV per atom and volumes by 1.5% on average. Its competing phases and elements may have used any of our builds. Put on one zero, their energies agreed within 0.13 meV per atom in nine of ten, but about one magnetic run in fifty ended in another state."}, "notes": ["A learned potential took the relaxation's first steps, and DFT finished it. No distortion of lower symmetry was looked for, except any that an order of spins or orbitals brings, so the crystal may be unstable against one.", "The values with spin–orbit coupling rest on a further run, with no atom moved and the spins started along c. All the others leave it out.", "The hull is built from a list of measured and predicted phases of these elements, in the same method. Most of those were relaxed by a learned potential and then loosely by DFT, which in a few left the potential's cell as it was.", "In our tests the cohesive energies of 22 transition metals missed by 0.4 eV per atom on average, and a compound carries its elements' errors in proportion.", "The states at the Fermi level are averaged over about 0.1 eV.", "A label such as La1 counts that element's sites, in the structure's order.", "The formation energy is relative to double hcp La, fcc Au and diamond Si.", "Our list of phases has no other structure of this formula, so none was compared."], "caution": "Some of these results are doubtful; see the notes after them.", "values": {"formation_energy_eV_per_atom": -0.559, "energy_above_hull_meV_per_atom": 52, "cohesive_energy_eV_per_atom": 4.6, "band_gap_eV": 0.0, "states_at_fermi_level_per_eV_per_atom": 0.9, "unenhanced_sommerfeld_coefficient_mJ_per_K2_per_mol_of_atoms": 2.12, "density_g_per_cm3": 6.64, "volume_Å3_per_atom": 30.2, "magnetic_order": "ferromagnetic", "kind_of_order_is_decided_in_this_method": true, "net_moment_μB_per_formula_unit": 0.39, "formation_energy_with_spin_orbit_eV_per_atom": -0.566, "band_gap_with_spin_orbit_eV": 0.0, "dimensions_of_bonding": 3, "is_polar": false, "nearest_neighbours_Å": {"Si–Si": 2.38, "La–Si": 3.06, "La–Au": 3.19}, "neighbours": {"La1": "2 Si at 3.19 and 3.41 Å, 2 Au at 3.27 and 3.32 Å and 9 La at 3.68 to 4.03 Å", "La2": "3 Si (1 at 3.06 and 2 at 3.07 Å), 1 Au at 3.48 Å and 9 La at 3.60 to 3.86 Å", "La3": "2 Au at 3.19 and 4.15 Å, 3 Si (2 at 3.22 and 1 at 3.35 Å) and 9 La at 3.52 to 3.86 Å", "Au1": "8 La (4 at 3.19 and 4 at 3.32 Å)", "Au2": "12 La (4 at 3.27, 4 at 3.48 and 4 at 4.15 Å) [distorted icosahedron]", "Si1": "1 Si at 2.67 Å and 8 La (4 at 3.07, 2 at 3.19 and 2 at 3.35 Å)", "Si2": "1 Si at 2.38 Å and 8 La (2 at 3.06, 4 at 3.22 and 2 at 3.41 Å)"}, "shortest_distances_of_other_pairs_Å": {"Au–Si": 3.8}, "lowest_mixture_of_other_formulas": [{"formula": "La5Si3", "space_group": "I4/mcm", "share_of_atoms": 0.593, "formation_energy_eV_per_atom": -0.676, "structure_is_from": "the Materials Project"}, {"formula": "La2Au", "space_group": "Pnma", "share_of_atoms": 0.333, "formation_energy_eV_per_atom": -0.632, "structure_is_from": "the Materials Project"}, {"formula": "La", "share_of_atoms": 0.074}], "energy_above_that_mixture_meV_per_atom": 52}, "structure": {"cell": {"a": 10.158, "b": 10.264, "c": 10.428}, "sites": [["La", "8l", 0, 0.1963, 0.2536], ["La", "8m", 0.2934, 0, 0.3273], ["La", "8n", 0.262, 0.1714, 0], ["Au", "2a", 0, 0, 0], ["Au", "2c", 0.5, 0.5, 0], ["Si", "4g", 0, 0.37, 0], ["Si", "4j", 0.5, 0, 0.1141]], "relaxed_in": "r²SCAN", "before_relaxation": {"source": "a calculated one from the Alexandria database", "space_group": "Immm", "cell": {"a": 10.127, "b": 10.194, "c": 10.428}, "sites": [["La", "8l", 0, 0.1985, 0.2524], ["La", "8m", 0.2931, 0, 0.3258], ["La", "8n", 0.2656, 0.1738, 0], ["Au", "2a", 0, 0, 0], ["Au", "2c", 0.5, 0.5, 0], ["Si", "4g", 0, 0.3712, 0], ["Si", "4j", 0.5, 0, 0.1144]]}}, "notes_on_the_results": {"notes": ["DFT often gives a metal weak moments that the real one lacks, so this one's may not be real.", "Its states at the Fermi level have no value with spin–orbit coupling, since the ground state and the further runs with it and without it don't all have the same net moment, which may or may not be the coupling's doing."]}, "run_times": {"relaxation_and_ground_state": ["The learned potential PET-MAD, first guess at the structure, which DFT may not use (18 atoms): 22 s on 4 vCPUs (Intel Xeon).", "r²SCAN single point, 2 runs (18 atoms): 27 s (72 k-points, light settings) and 70 s (3×3×3 k-mesh, spin-polarised) on 4 vCPUs (Intel Xeon).", "r²SCAN single point, 9 runs (18 atoms): from 22 s to 3.2 min (both of those: 72 k-points, spin-polarised, light settings) on 16 vCPUs, summing to 10 min.", "r²SCAN relaxation (18 atoms, 72 k-points, spin-polarised, 6 steps): 61 s on 16 vCPUs (Intel Xeon).", "r²SCAN single point with band energies (18 atoms, 192 k-points, bands at 107 k-points, spin-polarised): 2.5 min on 16 vCPUs (Intel Xeon).", "r²SCAN single point with density of states (18 atoms, 32 k-points, 256-point k-mesh for the density of states, spin-polarised): 24 s on 16 vCPUs (AMD EPYC).", "r²SCAN+SOC single point with density of states (18 atoms, 32 k-points, 256-point k-mesh for the density of states): 3.2 min on 16 vCPUs (Intel Xeon).", "Together these used 4.8 vCPU-hours."]}}